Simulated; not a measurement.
{"formula": "MnCu6Al", "space_group": "P-6m2", "property": "magnetic moments under pressure", "method": {"name": "r²SCAN, from cells of slightly less and more volume with the shape and atoms relaxed, at 0 K", "program": "dft", "known_error": "In our tests of r²SCAN on three strongly magnetic metals, the net moment's fall with pressure was within 12% of the measured one in two of them, but three times too small in YFe₂, and in 29 crystals whose d ln m/d ln V was 1 or more, another meta-GGA found no magnetic order in half, and typically differed by a factor of two in the rest."}, "notes": ["The remaining notes are on the crystal's structure and ground state.", "r²SCAN can give a metal moments that are too large, or that the real one lacks, and can choose the wrong order."], "caution": "The crystal's structure or ground state is in some doubt; see the notes after the results.", "structure": {"cell": {"a": 5.165, "c": 4.224}, "sites": [["Mn", "1a", 0, 0, 0], ["Cu", "3j", 0.5015, 0.4985, 0], ["Cu", "3k", 0.8308, 0.1692, 0.5], ["Al", "1d", "1/3", "2/3", 0.5]], "relaxed_in": "r²SCAN", "starting_structure": "a calculated one from the Alexandria database"}, "values": {"log_moment_slope_with_log_volume": 0.37, "hydrostatic_bulk_modulus_GPa": 144}, "ground_state": {"method": "r²SCAN", "program": "dft", "energy_above_hull_meV_per_atom": 25, "magnetic_order": "antiferromagnetic"}, "notes_on_the_results": {"notes": ["With 2% less and more volume (steps of 0.02 in ln V), and the shape and atoms relaxed, in the same magnetic order, the pressure changes by +3.02 and −2.74 GPa, which is a bulk modulus of 144 GPa. Each 1% of volume changes a by 0.33% and c by 0.34%.", "The integral of the spin density's size, which is 0.58 μB per atom, changes by −0.75% when squeezed and by +0.72% when stretched, so d ln m/d ln V is 0.37.", "The remaining notes are on the crystal's structure and ground state.", "A non-collinear magnetic order, of which none was calculated, is likely to be lower.", "In its magnetic order, a distortion strains the crystal by up to 0.4% and shifts atoms by up to 0.02 Å, which is averaged out in the structure that is given."]}, "run_times": {"this_property": ["r²SCAN relaxation in a fixed cell, 8 runs (16 atoms, 500 k-points, spin-polarised): from 54 s (1 step) to 2.1 min (2 steps) on 16 vCPUs (Intel Xeon), summing to 13 min."]}}